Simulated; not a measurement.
{"formula": "AgP15", "space_group": "P-1", "property": "surface energy and band edges", "of": {"face": "(0 0 1)", "termination": "half a plane of Ag, with P at 1.38 Å beneath it as cut"}, "method": {"name": "r²SCAN+rVV10 on a slab", "program": "dft"}, "notes": ["The cut leaves half of one plane on each side, and a face that ends in a whole plane can have very different values.", "The cut breaks 6.6 Ag–P (2.53 to 2.68 Å) bonds per nm², for the two new faces together.", "The slab is bare and stoichiometric. A learned potential (PET-OMat) chose its cut and starting positions, from which r²SCAN+rVV10 relaxed it, with its middle held.", "The remaining notes are on the crystal's structure and ground state.", "The gap in r²SCAN+rVV10 is typically 20 to 30% too narrow, by our tests."], "caution": "Some of these results are doubtful; see the notes after them.", "values": {"surface_energy_J_per_m2": null, "ionisation_energy_eV": null, "electron_affinity_eV": null}, "structure": {"cell": {"a": 6.986, "b": 8.995, "c": 11.19, "alpha": 100.17, "beta": 99.13, "gamma": 106.04}, "sites": [["Ag", "2i", 0.1678, 0.2753, 0.5006], ["P", "2i", 0.0398, 0.8372, 0.3475], ["P", "2i", 0.0568, 0.4526, 0.2275], ["P", "2i", 0.1099, 0.2362, 0.8538], ["P", "2i", 0.1206, 0.6518, 0.6434], ["P", "2i", 0.1682, 0.8271, 0.0722], ["P", "2i", 0.1813, 0.4949, 0.9027], ["P", "2i", 0.1966, 0.0772, 0.1479], ["P", "2i", 0.2447, 0.6856, 0.3464], ["P", "2i", 0.2684, 0.0797, 0.3506], ["P", "2i", 0.2797, 0.8825, 0.7758], ["P", "2i", 0.3668, 0.5487, 0.6286], ["P", "2i", 0.4112, 0.7758, 0.2101], ["P", "2i", 0.4591, 0.5674, 0.8263], ["P", "2i", 0.449, 0.9979, 0.651], ["P", "2i", 0.4857, 0.177, 0.095]], "relaxed_in": "r²SCAN+rVV10", "starting_structure": "a calculated one from the Materials Project", "slab": {"atoms": 64, "thickness_A": 21.5, "surface_cell": {"a": 6.99, "b": 9.0, "gamma": 106.0}}}, "ground_state": {"method": "r²SCAN+rVV10", "program": "dft", "energy_above_hull_meV_per_atom": 6, "magnetic_order": "none"}, "notes_on_the_results": {"notes": ["More than 3.5 Å below the face, neighbouring atoms move 1.3 Å against each other as the slab relaxes, so it may no longer be a piece of this crystal. So its figures are unreliable, and none is given as a value."], "on_the_method": {"known_error": "None applies, since it gives no value."}}, "run_times": {"this_property": ["The learned potential PET-OMat, first guess at the structure, which DFT may not use (32 atoms): 14 s on 4 vCPUs (AMD EPYC).", "The learned potential PET-OMat, screening and relaxations of candidate slabs, 4 runs: from 15 s (at most 200 atoms) to 8.6 min (at most 128 atoms, 14 faces) on 16 vCPUs, summing to 14 min.", "r²SCAN+rVV10 relaxation in a fixed cell, 8 runs (cell with vacuum): from 40 s (64 atoms, 6 k-points, 7 steps) to 85 s (96 atoms, 4 k-points, 7 steps) on 16 vCPUs (AMD EPYC), summing to 7.8 min.", "r²SCAN+rVV10 relaxation in a fixed cell (64 atoms, 4 k-points, cell with vacuum, 6 steps): 4 s on one H100 GPU.", "r²SCAN+rVV10 single point, 13 runs (cell with vacuum): from 14 s (64 atoms, 2 k-points) to 38 s (96 atoms, 6 k-points) on 16 vCPUs (AMD EPYC), summing to 5.2 min.", "r²SCAN+rVV10 single point, 3 runs (32 atoms): from 33 s (3×3×3 k-mesh) to 49 s (24 k-points) on 4 vCPUs (Intel Xeon), summing to 1.9 min.", "r²SCAN+rVV10 single point with band energies, 6 runs: from 8 s (32 atoms, 18 k-points, bands at 1 k-point) to 90 s (96 atoms, 6 k-points, bands at 14 k-points, cell with vacuum) on 16 vCPUs (AMD EPYC), summing to 5.8 min.", "HSE06 single point with band energies (32 atoms, 18 k-points, bands at 4 k-points): 30 s on 32 vCPUs (AMD EPYC).", "HSE06 single point (64 atoms, 4 k-points, cell with vacuum): 24 min on 32 vCPUs (AMD EPYC).", "HSE06 single point, 3 runs (64 atoms, cell with vacuum): from 13 min (2 k-points) to 72 min (4 k-points) on 16 vCPUs (AMD EPYC), summing to 2.1 h.", "Together these used 55 vCPU-hours and 4 s of an H100.", "These runs were for 5 cuts of its faces together."]}}